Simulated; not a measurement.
{"material": "amorphous SiO₂/largely crystalline HfO₂ with an oxide layer of 75% Ho and 25% Ti", "family": "dipole layers between amorphous silica and largely crystalline hafnia", "design": {"dopant": "Ti", "codopant": "Ho", "share": 75}, "added_cations_1e14_per_cm2": {"Ho": 5.44, "Ti": 1.81}, "method": "Learned potentials made this structure. NEP89 quenched the two films, and PET-MAD relaxed them, and then, with every mass set to 25 u, melted the middle of the stack at 5000 K, held it at 3200 K for 4.5 ps, cooled it to 1400 K in 9 ps and then to 100 K, and relaxed it. r²SCAN in our DFT code at 500 eV (PAW, Γ point, dipole correction) then relaxed it for up to 12 steps, towards 0.12 eV/Å. Atoms tagged 0 stayed where the potentials put them, and those tagged 2 moved as one body. The undoped stacks' and crystalline oxides' values were calculated beforehand in our DFT code, with the same PAW files. A threshold shift is the vacuum step of a blank, which is the same stack with a layer of HfO₂, less this stack's. The learned potential is poor for open 4f shells, so it melted Y in place of Ho, and only the DFT relaxation tells the two apart. There Ho is trivalent, with its 4f electrons held in the core, so their levels are left out of the gap.", "check_against_measurements": "This method missed its check: for six elements, differences between mean shifts were 0.32 V off, where 0.25 was allowed and predicting no change gives 0.44. That supports a large change's direction, and not its size. The other quantities are unchecked. No measured shift was compared for Ho. Measured with Ti alone, in other stacks: about +0.25 V for 1 nm of its oxide (Maeng et al., Applied Physics Letters 96, 082905, 2010).", "limits": "There is no silicon channel, gate metal or fixed charge, and the layer was put at the interface by hand. The potentials have no explicit long-range electrostatics. PET-MAD's energies favour large dipoles more than r²SCAN's do, so it probably exaggerates differences between layers. The slab's free faces can set its gap. The melt's height is fixed by an assumed volume for each oxide, which the added thickness mostly repeats.", "note": "This is one small glass. Its step scatters from glass to glass by 0.6 to 1.2 V, depending on the layer, so only the mean of many is a prediction. A state's shares are as our DFT code divides it among the atoms, and another division would give other shares.", "caution": "Some of these results are doubtful; see the notes after them.", "zero_of_the_shifts": "The blank only adds HfO₂ to HfO₂, which should shift nothing, yet its vacuum step lies 0.26 ± 0.05 V from that of the stack with no layer, for an unknown cause. So the zero of these shifts is unsure by about that much, and those from the blank were mostly more negative than the measured ones. This layer's mean shift is negative from the blank and positive from the stack with no layer, so the calculation doesn't show which way it moves a threshold.", "threshold_shift_of_all_cells_V": {"mean": -0.199, "standard_error": 0.074, "cells": 127, "mean_from_the_stack_with_no_layer": 0.061}, "r2SCAN": {"vacuum_step_hafnia_less_silica_eV": -3.365, "slab_gap_eV": 2.285, "highest_filled_state_shares": {"O": 0.95, "Si": 0.05, "Hf": 0.0, "Ti": 0.0, "Ho": 0.0}, "lowest_empty_state_shares": {"O": 0.25, "Si": 0.0, "Hf": 0.11, "Ti": 0.64, "Ho": 0.0}, "threshold_shift_V": 2.618, "largest_force_left_eV_per_angstrom": 0.081, "dopants": {"Ho": {"effective_coordination_number": 5.28, "oxygen_bond_angstrom": 2.276, "share_of_its_oxygens_on_Si": 0.48, "share_of_its_oxygens_on_Hf": 0.55}, "Ti": {"effective_coordination_number": 3.37, "oxygen_bond_angstrom": 1.805, "share_of_its_oxygens_on_Si": 0.12, "share_of_its_oxygens_on_Hf": 0.62}}, "Si_O_Si_bridges": 41, "oxygens_on_one_Si": 15, "O_O_bonds": 0}, "structure_from_the_learned_potentials": {"cell_angstrom": [10.5, 10.5, 29.0], "elements": "O Si Si O Si Si O O O O O O O O Si Si O Si O O Si O Si O O O O O O O O O Si Si Si Si O Si O O O O O O O O O Si Si Si O O Si O Si Si Si O O Si O Si O O O O O O O O Si O O O O Hf O Hf Hf O O Hf O O Hf O O O O O O O O O Hf O O O O Hf Hf O Hf Hf Hf O O Hf O Hf O O Hf Hf Hf O Hf O Hf Hf O Hf O O O O O O O O O O O O Hf O O Hf O O Hf Hf O O O Ti O O O O O Ho Ti O O Ho Ho O Ho Ho Ho O O O O", "tags": "001111010100100111101010100001111000001110011111100001000101111000001001212112212111211222221112121212211222212222211212111111122121111222211212111111111111111111111", "positions_angstrom": [[3.792, 8.636, 7.652], [7.759, 6.128, 5.919], [10.391, 1.99, 9.595], [6.75, 0.307, 10.012], [10.39, 8.768, 8.886], [2.96, 2.533, 11.925], [2.529, 9.743, 5.723], [4.329, 4.911, 9.849], [0.84, 8.974, 7.526], [9.612, 7.39, 8.748], [9.82, 1.981, 8.055], [0.315, 0.647, 6.035], [3.127, 2.315, 10.311], [5.934, 2.507, 5.629], [5.158, 8.145, 8.394], [6.437, 7.799, 15.391], [9.596, 1.312, 16.412], [2.831, 1.01, 9.348], [4.594, 9.352, 12.402], [5.305, 6.587, 8.011], [10.22, 4.781, 10.848], [7.894, 6.068, 7.53], [5.241, 3.999, 10.865], [7.062, 10.428, 5.583], [6.077, 2.739, 10.112], [6.581, 5.103, 5.471], [7.075, 1.338, 7.781], [5.059, 8.904, 5.346], [7.426, 7.683, 5.51], [5.04, 8.265, 9.994], [8.853, 9.821, 14.538], [8.357, 9.654, 11.62], [8.345, 0.021, 10.286], [0.003, 4.905, 6.058], [1.467, 10.311, 6.808], [2.9, 5.617, 5.852], [6.392, 8.9, 7.651], [5.436, 4.038, 5.936], [2.768, 7.879, 11.496], [2.53, 8.402, 18.075], [9.02, 1.57, 10.513], [0.161, 3.307, 5.905], [8.515, 2.015, 5.732], [4.331, 3.432, 12.141], [2.94, 1.204, 12.826], [0.683, 6.067, 11.137], [10.298, 5.303, 14.683], [9.709, 0.648, 14.895], [6.038, 1.453, 9.037], [7.073, 1.446, 6.162], [10.377, 5.223, 7.657], [4.625, 1.343, 8.36], [3.629, 8.592, 6.016], [8.924, 5.191, 9.93], [6.535, 8.962, 6.012], [9.963, 1.967, 6.435], [4.356, 5.309, 8.276], [0.678, 8.612, 10.294], [9.2, 5.596, 5.337], [1.138, 7.622, 11.486], [3.28, 10.15, 10.151], [3.935, 8.939, 10.982], [9.237, 9.909, 9.066], [1.372, 5.433, 5.384], [4.016, 4.548, 5.265], [2.956, 5.472, 7.478], [5.168, 4.098, 7.552], [2.117, 0.875, 7.882], [0.662, 8.06, 12.991], [3.246, 7.139, 5.444], [9.157, 5.873, 8.51], [9.544, 4.253, 12.234], [4.333, 7.434, 23.735], [6.028, 3.997, 17.793], [0.835, 10.248, 23.69], [0.67, 5.061, 16.464], [0.112, 7.179, 16.429], [0.835, 3.628, 22.2], [4.335, 8.88, 22.213], [9.61, 4.186, 17.628], [6.087, 5.043, 21.718], [2.494, 4.665, 19.548], [4.441, 9.496, 20.09], [8.182, 1.184, 19.256], [4.334, 3.628, 22.202], [3.374, 10.209, 15.634], [1.144, 3.282, 15.592], [6.087, 10.293, 21.728], [0.834, 4.994, 23.675], [7.832, 10.248, 23.689], [7.837, 4.995, 23.675], [2.585, 5.042, 21.719], [7.827, 4.084, 19.964], [7.165, 7.533, 13.962], [2.605, 10.009, 19.438], [7.832, 2.19, 23.731], [2.475, 3.437, 17.99], [7.832, 7.435, 23.733], [1.077, 5.851, 18.657], [6.084, 6.29, 23.305], [7.75, 8.02, 18.307], [4.332, 2.188, 23.733], [0.835, 8.882, 22.215], [0.25, 3.516, 13.755], [4.396, 2.8, 17.863], [2.585, 2.514, 21.918], [9.585, 7.767, 21.923], [7.834, 8.881, 22.214], [9.583, 10.294, 21.733], [5.996, 4.995, 19.529], [6.084, 7.767, 21.922], [2.584, 10.294, 21.731], [9.584, 6.289, 23.305], [9.583, 1.047, 23.314], [2.584, 6.29, 23.305], [9.526, 9.218, 18.064], [9.646, 4.904, 19.508], [0.834, 2.19, 23.73], [9.719, 0.005, 19.586], [6.084, 1.043, 23.312], [9.296, 6.83, 19.08], [0.486, 7.788, 18.261], [7.728, 7.543, 16.374], [0.935, 0.732, 18.845], [0.744, 3.786, 20.145], [6.557, 6.763, 19.158], [6.19, 9.413, 17.942], [9.583, 2.515, 21.919], [4.338, 10.246, 23.687], [3.443, 0.761, 18.082], [4.335, 4.994, 23.675], [6.377, 1.385, 13.117], [3.997, 5.92, 18.76], [0.831, 8.958, 20.075], [5.094, 0.15, 16.533], [9.585, 5.042, 21.717], [6.082, 2.515, 21.919], [7.833, 3.629, 22.2], [2.585, 7.768, 21.923], [4.333, 3.687, 20.018], [6.262, 10.492, 19.641], [2.584, 1.045, 23.313], [7.837, 9.21, 20.086], [0.834, 7.434, 23.734], [6.486, 4.665, 11.594], [3.674, 6.952, 17.253], [0.314, 3.513, 10.044], [9.508, 1.92, 13.827], [5.808, 1.453, 18.364], [1.714, 3.436, 12.487], [5.944, 9.352, 15.214], [1.605, 1.359, 16.656], [5.887, 2.376, 14.55], [5.124, 7.114, 16.128], [1.09, 1.014, 9.985], [7.934, 2.437, 17.423], [6.758, 9.677, 13.032], [2.562, 5.953, 16.387], [9.469, 7.628, 14.511], [7.676, 2.993, 12.113], [2.553, 9.861, 13.666], [6.699, 1.35, 15.892], [7.004, 3.626, 14.358], [4.342, 2.224, 15.972], [0.817, 0.253, 14.872]]}, "structure_after_r2SCAN": {"cell_angstrom": [10.5, 10.5, 29.0], "elements": "O Si Si O Si Si O O O O O O O O Si Si O Si O O Si O Si O O O O O O O O O Si Si Si Si O Si O O O O O O O O O Si Si Si O O Si O Si Si Si O O Si O Si O O O O O O O O Si O O O O Hf O Hf Hf O O Hf O O Hf O O O O O O O O O Hf O O O O Hf Hf O Hf Hf Hf O O Hf O Hf O O Hf Hf Hf O Hf O Hf Hf O Hf O O O O O O O O O O O O Hf O O Hf O O Hf Hf O O O Ti O O O O O Ho Ti O O Ho Ho O Ho Ho Ho O O O O", "tags": "001111010100100111101010100001111000001110011111100001000101111000001001212112212111211222221112121212211222212222211212111111122121111222211212111111111111111111111", "positions_angstrom": [[3.792, 8.636, 7.652], [7.759, 6.128, 5.919], [10.49, 2.03, 9.546], [6.811, 0.354, 10.037], [10.388, 8.767, 8.848], [3.106, 2.586, 11.871], [2.529, 9.743, 5.723], [4.304, 4.924, 9.853], [0.84, 8.974, 7.526], [9.596, 7.39, 8.801], [9.82, 1.981, 8.055], [0.315, 0.647, 6.035], [3.27, 2.344, 10.276], [5.934, 2.507, 5.629], [5.158, 8.145, 8.394], [6.627, 7.889, 15.06], [9.744, 1.394, 16.219], [2.933, 1.052, 9.293], [4.654, 9.426, 12.338], [5.305, 6.587, 8.011], [10.356, 4.818, 10.735], [7.894, 6.068, 7.53], [5.313, 4.058, 10.799], [7.062, 10.428, 5.583], [6.136, 2.795, 10.037], [6.581, 5.103, 5.471], [7.075, 1.338, 7.781], [5.059, 8.904, 5.346], [7.426, 7.683, 5.51], [5.138, 8.3, 9.989], [9.023, 9.864, 14.384], [8.535, 9.679, 11.511], [8.439, 0.082, 10.209], [0.003, 4.905, 6.058], [1.467, 10.311, 6.808], [2.9, 5.617, 5.852], [6.392, 8.9, 7.651], [5.436, 4.038, 5.936], [2.866, 7.893, 11.399], [2.758, 8.537, 17.726], [9.103, 1.626, 10.455], [0.161, 3.307, 5.905], [8.515, 2.015, 5.732], [4.514, 3.428, 12.14], [3.026, 1.298, 12.816], [0.791, 6.117, 11.017], [10.453, 5.347, 14.441], [9.881, 0.681, 14.731], [6.055, 1.467, 9.028], [7.073, 1.446, 6.162], [10.377, 5.223, 7.657], [4.625, 1.343, 8.36], [3.629, 8.592, 6.016], [8.971, 5.152, 9.918], [6.535, 8.962, 6.012], [9.963, 1.967, 6.435], [4.356, 5.309, 8.276], [0.747, 8.666, 10.216], [9.2, 5.596, 5.337], [1.239, 7.666, 11.371], [3.341, 10.187, 10.122], [4.009, 8.978, 10.924], [9.274, 9.95, 8.97], [1.372, 5.433, 5.384], [4.016, 4.548, 5.265], [2.956, 5.472, 7.478], [5.168, 4.098, 7.552], [2.117, 0.875, 7.882], [0.794, 8.133, 12.868], [3.246, 7.139, 5.444], [9.157, 5.873, 8.51], [9.686, 4.283, 12.114], [4.594, 7.625, 23.362], [6.267, 4.156, 17.425], [1.096, 10.44, 23.318], [0.885, 5.163, 16.154], [0.302, 7.296, 16.096], [1.096, 3.82, 21.828], [4.596, 9.071, 21.84], [9.807, 4.312, 17.298], [6.348, 5.235, 21.346], [2.745, 4.83, 19.182], [4.7, 9.641, 19.739], [8.412, 1.333, 18.919], [4.595, 3.819, 21.83], [3.57, 10.295, 15.396], [1.374, 3.364, 15.354], [6.348, 10.484, 21.356], [1.095, 5.185, 23.302], [8.094, 10.439, 23.317], [8.098, 5.186, 23.303], [2.846, 5.233, 21.347], [8.067, 4.246, 19.618], [7.324, 7.641, 13.626], [2.868, 10.133, 19.074], [8.093, 2.381, 23.358], [2.73, 3.593, 17.668], [8.093, 7.626, 23.361], [1.298, 5.999, 18.324], [6.345, 6.481, 22.932], [7.995, 8.162, 17.955], [4.594, 2.379, 23.361], [1.096, 9.073, 21.843], [0.409, 3.535, 13.564], [4.641, 2.95, 17.508], [2.846, 2.705, 21.545], [9.846, 7.958, 21.551], [8.096, 9.072, 21.841], [9.844, 10.485, 21.361], [6.247, 5.153, 19.153], [6.345, 7.958, 21.55], [2.845, 10.486, 21.358], [9.845, 6.48, 22.933], [9.844, 1.238, 22.942], [2.845, 6.481, 22.932], [9.764, 9.357, 17.693], [9.889, 5.054, 19.142], [1.096, 2.381, 23.357], [9.985, 0.17, 19.171], [6.345, 1.234, 22.939], [9.529, 6.98, 18.73], [0.716, 7.926, 17.886], [7.91, 7.608, 16.05], [1.218, 0.872, 18.461], [0.997, 3.951, 19.79], [6.785, 6.933, 18.821], [6.44, 9.565, 17.611], [9.845, 2.706, 21.547], [4.6, 10.437, 23.314], [3.721, 0.919, 17.782], [4.597, 5.185, 23.303], [6.572, 1.482, 12.83], [4.234, 6.092, 18.412], [1.068, 9.131, 19.716], [5.327, 0.272, 16.219], [9.846, 5.233, 21.345], [6.344, 2.706, 21.546], [8.094, 3.82, 21.828], [2.846, 7.959, 21.55], [4.592, 3.866, 19.667], [6.545, 10.662, 19.282], [2.845, 1.236, 22.94], [8.104, 9.369, 19.729], [1.096, 7.626, 23.362], [6.568, 4.789, 11.422], [3.883, 7.095, 16.896], [0.444, 3.564, 9.924], [9.708, 1.936, 13.656], [6.065, 1.622, 18.025], [1.89, 3.566, 12.325], [6.158, 9.452, 14.935], [1.938, 1.462, 16.32], [5.988, 2.527, 14.176], [5.325, 7.188, 15.774], [1.19, 1.092, 10.005], [8.115, 2.569, 17.07], [6.839, 9.781, 12.749], [2.768, 6.098, 16.04], [9.584, 7.717, 14.227], [7.811, 3.137, 11.85], [2.64, 9.889, 13.501], [6.84, 1.522, 15.552], [7.132, 3.758, 14.008], [4.473, 2.347, 15.649], [0.986, 0.267, 14.742]]}, "notes_on_the_results": {"known_limit": "Where our DFT code holds a lanthanide's 4f shell in the core, it uses pslibrary's PAW files with an added f projector. That projector was set by agreement with VASP, so a repeat in VASP isn't wholly independent. "}, "run_times": ["melt and quench of 2 cells with the learned potential PET-MAD, 64 runs (165 atoms): 2,099 to 6,058 s each on 4 vCPUs (AMD EPYC, Intel Xeon).", "r²SCAN relaxation in our DFT code, 128 runs (165 atoms): 140 to 911 s each on 16 vCPUs (AMD EPYC, Intel Xeon).", "HSE06 single point in our DFT code, 4 runs (165 atoms): 481 to 736 s each on 16 vCPUs (AMD EPYC)."]}